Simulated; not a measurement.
{"formula": "FeNi3Al4", "space_group": "P4/mmm", "property": "Bader charges", "method": {"name": "r²SCAN, with Bader's analysis of the density", "program": "our DFT code", "known_error": "In our tests on over 100 crystals, our DFT code's and VASP's mean charges of an element differed by 0.01 e in the median, and by about 0.3 e at most, in perchlorates, where our DFT code's match a calculation with all the electrons."}, "notes": ["Sites are numbered by element in the order of the structure's list, and are given only where an element's atoms differ by 0.05 e or more.", "A Bader charge is not an oxidation state: in a salt it's usually smaller, and in an alloy it also counts how the atoms share the space.", "Our own script averages the atoms' charges, and gives any maximum of the density on a bond between two like atoms of a non-metal or metalloid to those atoms.", "Electrons between the atoms, as in an electride, count as an atom's unless the density has a maximum there.", "The remaining notes are on the crystal's structure and ground state.", "r²SCAN puts the magnetic metals Cr, Fe and Co too low in energy beside many of their compounds, so one that has been made can seem unstable, most of all where that element is among its competing phases.", "r²SCAN can give a metal moments that are too large, or that the real one lacks, and can choose the wrong order."], "caution": "The crystal's structure or ground state is in some doubt; see the notes after the results.", "structure": {"cell": {"a": 2.849, "c": 11.797}, "sites": [["Fe", "1a", 0, 0, 0], ["Ni", "1b", 0, 0, 0.5], ["Ni", "2g", 0, 0, 0.2559], ["Al", "2h", 0.5, 0.5, 0.1333], ["Al", "2h", 0.5, 0.5, 0.3782]], "relaxed_in": "r²SCAN", "starting_structure": "a calculated one from the Alexandria database"}, "values": {"mean_charges_e": {"Fe": -1.34, "Ni": -1.91, "Al": 1.76}, "charges_of_unlike_sites_e": {"Al1": 1.64, "Al2": 1.89}, "mean_basin_volumes_Å3": {"Fe": 17.4, "Ni": 17.8, "Al": 6.2}}, "ground_state": {"method": "r²SCAN", "program": "our DFT code", "energy_above_hull_meV_per_atom": 26, "magnetic_order": "antiferromagnetic"}, "notes_on_the_results": {"notes": ["The remaining notes are on the crystal's structure and ground state.", "In its magnetic order, a distortion strains the crystal by up to 1.7%, which is averaged out in the structure that is given."]}, "run_times": {"this_property": ["Our DFT code, r²SCAN single point with Bader charges (16 atoms, 432 k-points, spin-polarised): 45 s on 16 vCPUs (AMD EPYC)."]}}